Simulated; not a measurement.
{"formula": "La2O3", "space_group": "Ia-3", "property": "a dopant's or impurity's charge states, levels and formation energy", "of": {"defect": "interstitial Cr"}, "series": ["Guests between the atoms in La2O3 (Ia-3)", "Cr between the atoms in different crystals"], "results": {"r²SCAN": {"method": {"name": "r²SCAN supercell at one k-point, searched from several starting structures in PBEsol, corrected for its size, and set against HSE06's band edges, with the energies of the states that are stable or nearly so from a larger supercell of 160 atoms", "program": "VASP 6.6.1 for the supercells and the alignment of the band edges, and our DFT code for the host's permittivities, gap in HSE06 and competing phases, with our own scripts for the search, the relaxations and the size correction", "known_error": "As it's run here, against 10 measured levels of interstitials (all in Si or Ge), this method was 0.08 eV off on average, or 7% of the gap (18% at worst), where guessing mid-gap is 27% off. Any that it didn't find in the gap (2) count as at its edge. That passed our mark. The tests of the method as it's run here weren't blind: the calculation, and our rules for which values count, were refined after results on those cases had been seen, though nothing was fitted to them. Formation energies were checked only for 8 interstitial 3d metals in Si, and were 0.43 eV (16%) from measured ones on average, and mostly too low.", "formation_energies": "They are VASP's, all lowered by 0.06 eV, which is our DFT code's difference from it on single points at a charge of +3, each with its own elements. That is because VASP's PAW files here are lighter."}, "values": {"host_band_gap_in_HSE06_eV": 4.92, "stable_charges": [5, 4, 3, 2, 1, 0], "further_charges_may_be_stable": true, "transition_levels": [{"charges": "+5/+4", "above_valence_band_eV": 0.59, "below_conduction_band_eV": 4.33}, {"charges": "+4/+3", "above_valence_band_eV": 1.56, "below_conduction_band_eV": 3.36}, {"charges": "+3/+2", "above_valence_band_eV": 3.05, "below_conduction_band_eV": 1.87}, {"charges": "+2/+1", "above_valence_band_eV": 3.35, "below_conduction_band_eV": 1.57}, {"charges": "+1/0", "above_valence_band_eV": 4.18, "below_conduction_band_eV": 0.74}], "formation_energy_with_fermi_level_at_valence_band_top_eV": {"+6": -8.91, "+5": -9.2, "+4": -8.61, "+3": -7.04, "+2": -3.99, "+1": -0.64, "0": 3.54}, "formation_energy_with_fermi_level_in_mid_gap_eV": 0.34, "growth_for_these_energies": {"favours_the_defect": "most", "chemical_potentials_from_elements_at_0_K_eV": {"Cr": 0.0}, "in_equilibrium_with": ["elemental Cr"]}, "unpaired_electrons": {"+5": 1, "+4": 2, "+3": 3, "+2": 4, "+1": 5, "0": 4}, "capture_of_a_carrier": {"charge_before": 2, "captures": "hole", "zero_phonon_line_eV": 3.05, "relaxation_energy_eV": 1.79, "mean_phonon_energy_meV": null, "huang_rhys_factor": null, "classical_barrier_to_nonradiative_capture_eV": null, "emission_peak_if_radiative_eV": 1.26, "emission_width_at_300_K_eV": null}}, "bader_charges": {"method": "Bader's partition of r²SCAN's density in our DFT code, on VASP's structures and spins, in units of e. They are usually much smaller than formal charges.", "by_the_cell's_charge": {"+5": {"guest": 2.02, "nearest_neighbours": [{"element": "O", "count": 4, "mean_charge": -1.11, "in_the_perfect_crystal": -1.4}]}, "+4": {"guest": 1.88, "nearest_neighbours": [{"element": "O", "count": 4, "mean_charge": -1.23, "in_the_perfect_crystal": -1.4}]}, "+3": {"guest": 1.73, "nearest_neighbours": [{"element": "O", "count": 6, "mean_charge": -1.35, "in_the_perfect_crystal": -1.4}]}, "+2": {"guest": 1.37, "nearest_neighbours": [{"element": "O", "count": 5, "mean_charge": -1.38, "in_the_perfect_crystal": -1.4}]}, "+1": {"guest": 0.93, "nearest_neighbours": [{"element": "O", "count": 4, "mean_charge": -1.4, "in_the_perfect_crystal": -1.4}]}, "0": {"guest": 0.55, "nearest_neighbours": [{"element": "O", "count": 3, "mean_charge": -1.4, "in_the_perfect_crystal": -1.4}]}}}, "second_code": {"method": "Our DFT code repeated the stable states in r²SCAN as single points on VASP's structures and spins, with its own PAW files and its own energies of the elements. It then searched each for a lower electronic state, with the spin free and the atoms held. The structures, the band edges, any change in a larger supercell and any hydrogen-like estimate are taken from the first calculation, so those aren't checked.", "levels_above_valence_band": {"(+5/+4)": {"VASP_eV": 0.59, "dft_eV": 0.61, "difference_as_percent_of_the_gap": 0.3}, "(+4/+3)": {"VASP_eV": 1.56, "dft_eV": 1.58, "difference_as_percent_of_the_gap": 0.3}, "(+3/+2)": {"VASP_eV": 3.05, "dft_eV": 3.09, "difference_as_percent_of_the_gap": 0.7}, "(+2/+1)": {"VASP_eV": 3.35, "dft_eV": 3.37, "difference_as_percent_of_the_gap": 0.3}, "(+1/0)": {"VASP_eV": 4.18, "dft_eV": 4.16, "difference_as_percent_of_the_gap": -0.4}}, "formation_energy_from_the_elements_in_mid_gap": {"VASP_eV": 0.4, "dft_eV": 0.34, "difference_as_percent": -14.7}, "search_by_charge": {"+5": "It found no state more than 0.05 eV lower.", "+4": "It found no state more than 0.05 eV lower.", "+3": "It found no state more than 0.05 eV lower.", "+2": "It found no state more than 0.05 eV lower.", "+1": "It found no state more than 0.05 eV lower.", "0": "It found no state more than 0.05 eV lower."}}}, "HSE06": {"method": {"name": "HSE06 supercell at one k-point, with the atoms relaxed from where r²SCAN left them after a search in PBEsol, and corrected for its size, with r²SCAN's changes of energy in a larger supercell of 160 atoms", "program": "Our DFT code, after the semilocal runs in VASP 6.6.1, with our own scripts for the search, the relaxations and the size correction", "known_error": "As it's run here, against 9 measured levels of interstitials (all in Si or Ge), this method was 0.13 eV off on average, or 12% of the gap (28% at worst), where guessing mid-gap is 26% off. Any that it didn't find in the gap (2) count as at its edge. That missed our pass mark, since it lacked over a fifth of the levels. It gave no value for 1 more. The tests of the method as it's run here weren't blind: the calculation, and our rules for which values count, were refined after results on those cases had been seen, though nothing was fitted to them."}, "values": {"host_band_gap_eV": 4.94, "stable_charges": [5, 4, 3, 2, 1, 0], "further_charges_may_be_stable": true, "transition_levels": [{"charges": "+5/+4", "above_valence_band_eV": 0.22, "below_conduction_band_eV": 4.73}, {"charges": "+4/+3", "above_valence_band_eV": 1.33, "below_conduction_band_eV": 3.62}, {"charges": "+3/+2", "above_valence_band_eV": 2.99, "below_conduction_band_eV": 1.95}, {"charges": "+2/+1", "above_valence_band_eV": 3.48, "below_conduction_band_eV": 1.47}, {"charges": "+1/0", "above_valence_band_eV": 4.37, "below_conduction_band_eV": 0.57}], "capture_of_a_carrier": {"charge_before": 2, "captures": "hole", "zero_phonon_line_eV": 2.99, "relaxation_energy_eV": 2.05, "mean_phonon_energy_meV": null, "huang_rhys_factor": null, "classical_barrier_to_nonradiative_capture_eV": null, "emission_peak_if_radiative_eV": 0.95, "emission_width_at_300_K_eV": null}}}, "DD-RSH-CAM": {"method": {"name": "DD-RSH-CAM supercell at one k-point, with the atoms relaxed from where r²SCAN left them after a search in PBEsol, and corrected for its size, with r²SCAN's changes of energy in a larger supercell of 160 atoms", "program": "Our DFT code, after the semilocal runs in VASP 6.6.1, with our own scripts for the search, the relaxations and the size correction", "known_error": "As it's run here, against 9 measured levels of interstitials (all in Si or Ge), this method was 0.23 eV off on average, or 20% of the gap (54% at worst), and mostly too high, where guessing mid-gap is 26% off. Any that it didn't find in the gap (2) count as at its edge. That missed our pass mark, since it lacked over a fifth of the levels. It gave no value for 1 more. The tests of the method as it's run here weren't blind: the calculation, and our rules for which values count, were refined after results on those cases had been seen, though nothing was fitted to them."}, "values": {"host_band_gap_eV": 6.22, "stable_charges": [5, 4, 3, 2, 1, 0], "further_charges_may_be_stable": true, "transition_levels": [{"charges": "+5/+4", "above_valence_band_eV": 0.25, "below_conduction_band_eV": 5.97}, {"charges": "+4/+3", "above_valence_band_eV": 1.52, "below_conduction_band_eV": 4.69}, {"charges": "+3/+2", "above_valence_band_eV": 3.93, "below_conduction_band_eV": 2.29}, {"charges": "+2/+1", "above_valence_band_eV": 4.75, "below_conduction_band_eV": 1.46}, {"charges": "+1/0", "above_valence_band_eV": 5.39, "below_conduction_band_eV": 0.83}], "capture_of_a_carrier": {"charge_before": 2, "captures": "hole", "zero_phonon_line_eV": 3.93, "relaxation_energy_eV": 2.41, "mean_phonon_energy_meV": null, "huang_rhys_factor": null, "classical_barrier_to_nonradiative_capture_eV": null, "emission_peak_if_radiative_eV": 1.52, "emission_width_at_300_K_eV": null}}}}, "agreement": "The functionals r²SCAN, HSE06 and DD-RSH-CAM agree that this defect can turn positive (a donor level), and that it is stable at a charge of +5, +4, +3, +2, +1 and 0. A level counts here however deep it is, and needn't dope the crystal. Further charges may be stable in each. Of the levels that can be compared, (+5/+4) differs most: r²SCAN, HSE06 and DD-RSH-CAM put it 12%, 4% and 4% of the way up their gaps, and differ by 8% of the gap. These results aren't independent: the hybrids start from r²SCAN's structures and spins, or from each other's, and try no other charge, and r²SCAN takes HSE06's band edges.", "formation_energy_from_the_elements_in_mid_gap": {"about": "The guest comes from its element at 0 K, and any atom that it replaces returns to its own, so no compound limits their chemical potentials. The Fermi level is in the middle of HSE06's gap, and each method has its own lowest charge there. The elements have r²SCAN's structures and magnetic orders in each method, but for weak moments and moves worth under 0.05 eV, and any change that r²SCAN found in a larger supercell is added in each. Unless it's noted otherwise, the r²SCAN and rev-vdW-DF2 values are VASP's, shifted by our DFT code's difference from it on single points in r²SCAN. The HSE06 value comes from the same code and supercells as its levels, with no dispersion forces. The rev-vdW-DF2 value comes from single points in VASP on r²SCAN's structures and spins, at each charge within 0.5 eV of the lowest in r²SCAN. HSE06's and rev-vdW-DF2's formation energies haven't been checked against measurements. HSE06's value rests on elemental Cr, and a hybrid is poorly suited to a magnetic metal.", "r²SCAN": {"program": "VASP, shifted towards our DFT code", "charge": 3, "energy_eV": 0.34}, "HSE06": {"program": "our DFT code", "charge": 3, "energy_eV": 0.05, "by_charge_with_fermi_level_at_valence_band_top_eV": {"+5": -8.91, "+4": -8.7, "+3": -7.37, "+2": -4.38, "+1": -0.9, "0": 3.47}}, "rev-vdW-DF2": {"program": "VASP, shifted towards our DFT code", "charge": 3, "energy_eV": 1.33}, "agreement": {"on_the_sign": "too near zero to tell", "spread_eV": 1.28, "spread_as_percent_of_the_mean_size": 223}}, "explaining_quantities": {"about": "These are for the first supercell, and the charges that came out stable, except those whose energy is only an estimate. Each functional relaxes from the last one's structure, and stops once it's predicted to gain under 8 meV more (16 in r²SCAN, after its first step), so distances may be a few hundredths of an Å off its own minimum, or still the last one's. One k-point can split bonds that should be equal, by as much as 6% for a soft centre in a narrow gap, and so a splitting of that size doesn't show a real distortion. A guest's move off its site may be false too. Orbitals are Kohn–Sham ones at the supercell's one k-point, which misses the band edges, and count from that functional's own valence-band top with no correction for the cell's charge, so they aren't transition levels. The nearest atoms needn't all be bonded.", "host_band_edges_on_r²SCAN's_structure_with_the_mean_potentials_aligned": {"r²SCAN": {"valence_band_top_eV": 0.0, "conduction_band_bottom_eV": 3.9}, "HSE06": {"valence_band_top_eV": -0.68, "conduction_band_bottom_eV": 4.25}}, "host_static_permittivity_in_r²SCAN_principal_values": [17.3, 17.3, 17.3], "r²SCAN": {"moments_and_shares": "within VASP's atomic spheres", "by_charge": {"+5": {"nearest_atoms_Å": {"O": [1.71, 1.71, 1.72, 1.72]}, "largest_move_of_a_host_atom_Å": 0.92, "the_cell's_moment_μB": 1, "moment_on_the_guest_μB": 0.89, "highest_filled_orbital": {"eV": 0.06, "percent_on_the_guest": 58}, "lowest_empty_orbital": {"eV": 0.83, "percent_on_the_guest": 66}}, "+4": {"nearest_atoms_Å": {"O": [1.78, 1.78, 1.79, 1.79]}, "largest_move_of_a_host_atom_Å": 0.8, "the_cell's_moment_μB": 2, "moment_on_the_guest_μB": 1.65, "highest_filled_orbital": {"eV": 0.73, "percent_on_the_guest": 62}, "lowest_empty_orbital": {"eV": 2.55, "percent_on_the_guest": 71}}, "+3": {"nearest_atoms_Å": {"O": [2.04, 2.05, 2.05, 2.05, 2.06, 2.06]}, "largest_move_of_a_host_atom_Å": 0.53, "the_cell's_moment_μB": 3, "moment_on_the_guest_μB": 2.56, "highest_filled_orbital": {"eV": 0.78, "percent_on_the_guest": 74}, "lowest_empty_orbital": {"eV": 3.77, "percent_on_the_guest": 51}}, "+2": {"nearest_atoms_Å": {"O": [1.98, 1.99, 2.12, 2.18, 2.23]}, "largest_move_of_a_host_atom_Å": 0.55, "the_cell's_moment_μB": 4, "moment_on_the_guest_μB": 3.12, "highest_filled_orbital": {"eV": 1.89, "percent_on_the_guest": 73}, "lowest_empty_orbital": {"eV": 3.9, "percent_on_the_guest": 63}}, "+1": {"nearest_atoms_Å": {"O": [2.0, 2.01, 2.3, 2.33]}, "largest_move_of_a_host_atom_Å": 0.33, "the_cell's_moment_μB": 5, "moment_on_the_guest_μB": 3.54, "highest_filled_orbital": {"eV": 2.3, "percent_on_the_guest": 74}, "lowest_empty_orbital": {"eV": 4.01, "percent_on_the_guest": 8}}, "0": {"nearest_atoms_Å": {"O": [2.01, 2.03, 2.08], "La": [2.74]}, "largest_move_of_a_host_atom_Å": 0.24, "the_cell's_moment_μB": 4, "moment_on_the_guest_μB": 3.25, "highest_filled_orbital": {"eV": 3.09, "percent_on_the_guest": 36}, "lowest_empty_orbital": {"eV": 4.12, "percent_on_the_guest": 2}}}}, "HSE06": {"moments_and_shares": "Hirshfeld's and Voronoi's, in our DFT code", "by_charge": {"+5": {"nearest_atoms_Å": {"O": [1.69, 1.69, 1.7, 1.7]}, "largest_move_of_a_host_atom_Å": 0.96, "the_cell's_moment_μB": 1, "moment_on_the_guest_μB": 0.87, "highest_filled_orbital": {"eV": -0.16, "percent_on_the_guest": 0}, "lowest_empty_orbital": {"eV": 2.2, "percent_on_the_guest": 60}}, "+4": {"nearest_atoms_Å": {"O": [1.76, 1.76, 1.77, 1.77]}, "largest_move_of_a_host_atom_Å": 0.84, "the_cell's_moment_μB": 2, "moment_on_the_guest_μB": 1.69, "highest_filled_orbital": {"eV": 0.27, "percent_on_the_guest": 41}, "lowest_empty_orbital": {"eV": 4.03, "percent_on_the_guest": 56}}, "+3": {"nearest_atoms_Å": {"O": [2.05, 2.05, 2.05, 2.05, 2.05, 2.06]}, "largest_move_of_a_host_atom_Å": 0.52, "the_cell's_moment_μB": 3, "moment_on_the_guest_μB": 2.71, "highest_filled_orbital": {"eV": 0.28, "percent_on_the_guest": 41}, "lowest_empty_orbital": {"eV": 4.99, "percent_on_the_guest": 17}}, "+2": {"nearest_atoms_Å": {"O": [1.98, 2.0, 2.13, 2.18, 2.24]}, "largest_move_of_a_host_atom_Å": 0.54, "the_cell's_moment_μB": 4, "moment_on_the_guest_μB": 3.39, "highest_filled_orbital": {"eV": 1.57, "percent_on_the_guest": 63}, "lowest_empty_orbital": {"eV": 5.08, "percent_on_the_guest": 4}}, "+1": {"nearest_atoms_Å": {"O": [2.03, 2.03, 2.32, 2.36]}, "largest_move_of_a_host_atom_Å": 0.29, "the_cell's_moment_μB": 5, "moment_on_the_guest_μB": 4.03, "highest_filled_orbital": {"eV": 2.24, "percent_on_the_guest": 67}, "lowest_empty_orbital": {"eV": 5.1, "percent_on_the_guest": 4}}, "0": {"nearest_atoms_Å": {"O": [2.03, 2.05, 2.11], "La": [2.75]}, "largest_move_of_a_host_atom_Å": 0.22, "the_cell's_moment_μB": 4, "moment_on_the_guest_μB": 3.71, "highest_filled_orbital": {"eV": 3.7, "percent_on_the_guest": 32}, "lowest_empty_orbital": {"eV": 5.19, "percent_on_the_guest": 2}}}}, "DD-RSH-CAM": {"moments_and_shares": "Hirshfeld's and Voronoi's, in our DFT code", "by_charge": {"+5": {"nearest_atoms_Å": {"O": [1.66, 1.66, 1.67, 1.67]}, "largest_move_of_a_host_atom_Å": 1.0, "the_cell's_moment_μB": 1, "moment_on_the_guest_μB": 0.97, "highest_filled_orbital": {"eV": -0.16, "percent_on_the_guest": 0}, "lowest_empty_orbital": {"eV": 3.79, "percent_on_the_guest": 61}}, "+4": {"nearest_atoms_Å": {"O": [1.74, 1.74, 1.75, 1.75]}, "largest_move_of_a_host_atom_Å": 0.88, "the_cell's_moment_μB": 2, "moment_on_the_guest_μB": 1.77, "highest_filled_orbital": {"eV": -0.14, "percent_on_the_guest": 0}, "lowest_empty_orbital": {"eV": 5.73, "percent_on_the_guest": 44}}, "+3": {"nearest_atoms_Å": {"O": [2.03, 2.03, 2.04, 2.04, 2.04, 2.04]}, "largest_move_of_a_host_atom_Å": 0.54, "the_cell's_moment_μB": 3, "moment_on_the_guest_μB": 2.77, "highest_filled_orbital": {"eV": -0.04, "percent_on_the_guest": 0}, "lowest_empty_orbital": {"eV": 6.37, "percent_on_the_guest": 1}}, "+2": {"nearest_atoms_Å": {"O": [1.99, 2.02, 2.14, 2.19, 2.25]}, "largest_move_of_a_host_atom_Å": 0.5, "the_cell's_moment_μB": 4, "moment_on_the_guest_μB": 3.52, "highest_filled_orbital": {"eV": 1.09, "percent_on_the_guest": 54}, "lowest_empty_orbital": {"eV": 6.4, "percent_on_the_guest": 1}}, "+1": {"nearest_atoms_Å": {"O": [2.05, 2.05, 2.35, 2.37]}, "largest_move_of_a_host_atom_Å": 0.25, "the_cell's_moment_μB": 5, "moment_on_the_guest_μB": 4.19, "highest_filled_orbital": {"eV": 2.25, "percent_on_the_guest": 68}, "lowest_empty_orbital": {"eV": 6.42, "percent_on_the_guest": 3}}, "0": {"nearest_atoms_Å": {"O": [2.06, 2.07, 2.17], "La": [2.76]}, "largest_move_of_a_host_atom_Å": 0.19, "the_cell's_moment_μB": 4, "moment_on_the_guest_μB": 3.97, "highest_filled_orbital": {"eV": 4.29, "percent_on_the_guest": 26}, "lowest_empty_orbital": {"eV": 6.49, "percent_on_the_guest": 2}}}}}, "structure": {"host": {"relaxed_in": "r²SCAN", "relaxed_by": "our DFT code", "cell": {"a": 11.379}, "sites": [["La", "8a", 0, 0, 0], ["La", "24d", 0.2789, 0, 0.25], ["O", "48e", 0.102, 0.1393, 0.6285]], "starting_structure": "a calculated one from the Materials Project"}, "defect_in_r²SCAN": {"supercell_vectors_Å": [[0.0, 0.0, -11.379], [0.0, 11.379, 0.0], [11.379, 0.0, 0.0]], "the_16_nearest_atoms_from_the_guest_by_charge_Å": {"+5": [["O", -0.75, -1.12, 1.06], ["O", -0.75, 1.11, -1.06], ["O", 1.02, -0.96, -1.0], ["O", 1.02, 0.96, 1.0], ["O", -1.86, 1.46, 1.55], ["O", -1.86, -1.46, -1.55], ["La", -3.02, 0.0, 0.0], ["La", 3.18, 0.0, 0.0], ["La", -0.34, 3.15, 0.35], ["La", -0.33, -3.15, -0.35], ["La", -0.38, 0.17, 3.17], ["La", -0.38, -0.17, -3.17], ["O", 1.23, 1.37, -4.01], ["O", 1.23, -1.37, 4.01], ["O", 0.82, 4.15, -1.4], ["O", 0.82, -4.16, 1.4]], "+4": [["O", 1.07, 0.97, 1.03], ["O", 1.07, -0.97, -1.03], ["O", -0.83, -1.15, 1.09], ["O", -0.83, 1.15, -1.09], ["O", -1.85, 1.49, 1.59], ["O", -1.85, -1.49, -1.59], ["La", -2.97, 0.0, 0.0], ["La", -0.31, 3.11, 0.35], ["La", -0.31, -3.11, -0.35], ["La", -0.35, 0.15, 3.13], ["La", -0.35, -0.16, -3.13], ["La", 3.18, 0.0, 0.0], ["O", 1.27, -1.38, 4.02], ["O", 1.27, 1.38, -4.02], ["O", 0.84, -4.16, 1.4], ["O", 0.85, 4.15, -1.4]], "+3": [["O", -0.87, 1.26, -1.36], ["O", -1.26, -1.36, -0.87], ["O", -1.36, 0.87, 1.26], ["O", 1.37, -0.87, -1.26], ["O", 0.88, -1.27, 1.36], ["O", 1.26, 1.36, 0.89], ["La", -0.24, 3.04, 0.04], ["La", -0.04, -0.25, -3.04], ["La", 3.04, -0.04, 0.25], ["La", 0.04, 0.24, 3.05], ["La", -3.05, 0.04, -0.25], ["La", 0.25, -3.05, -0.04], ["O", 4.08, 1.25, -1.42], ["O", 1.25, 1.42, -4.08], ["O", -1.42, -4.08, 1.25], ["O", 1.42, 4.08, -1.25]], "+2": [["O", 1.17, -1.07, -1.18], ["O", 1.46, 0.97, 0.94], ["O", -1.35, 1.12, 1.19], ["O", -1.02, -1.64, 1.01], ["O", -1.01, 1.2, -1.58], ["La", -2.74, -0.27, -0.36], ["La", -0.01, -0.16, 2.84], ["La", 0.02, 2.87, 0.03], ["O", -1.69, -1.71, -1.96], ["La", -0.06, -3.15, -0.59], ["La", -0.06, -0.26, -3.22], ["La", 3.27, -0.19, -0.26], ["O", 1.59, -1.64, 3.78], ["O", 1.18, 3.98, -1.68], ["O", 1.22, 1.42, 4.07], ["La", 2.88, 2.34, 2.57]], "+1": [["O", 1.01, 1.19, 1.26], ["O", 1.01, -1.18, -1.27], ["O", -1.36, -1.37, 1.24], ["O", -1.38, 1.39, -1.27], ["La", 2.91, 0.01, -0.01], ["La", -2.99, 0.01, -0.01], ["La", -0.46, 0.1, 2.99], ["La", -0.44, -2.97, -0.36], ["La", -0.44, 2.98, 0.34], ["La", -0.46, -0.08, -3.0], ["O", -2.05, -1.51, -1.72], ["O", -2.05, 1.53, 1.7], ["O", 3.74, -1.45, 1.69], ["O", 3.74, 1.47, -1.7], ["O", 0.73, -4.12, 1.37], ["O", 1.16, -1.42, 4.01]], "0": [["O", -0.78, -0.93, -1.61], ["O", 1.67, -0.91, 0.69], ["O", -0.88, 1.57, 1.04], ["La", -2.64, 0.56, -0.5], ["La", 0.78, 0.53, 2.6], ["La", 0.38, -2.82, -0.38], ["La", 0.44, 3.07, -0.45], ["O", -1.28, 2.14, -1.93], ["O", 2.14, 2.15, 1.06], ["O", 1.84, 1.73, -2.06], ["La", 0.11, 0.56, -3.31], ["La", 3.3, 0.57, -0.41], ["O", -0.94, -0.58, 3.82], ["O", -3.71, -1.05, 1.01], ["O", -1.32, -3.73, 1.06], ["La", -2.34, -2.22, 2.65]]}}}, "notes": {"on all the methods": ["Charges from +6 to 0 were calculated, in a supercell of 80 atoms whose images lie 11.4 Å apart. There, at one mean-value k-point, away from Γ, VASP relaxed 153 defect structures with PBEsol, and then, with r²SCAN, the best at each charge that the defect held. A relaxation stops, often at its first step in the second functional, once it is predicted to gain under 4 meV more in the first or 8 meV in the second (16 after its first step), and that gain is counted. One that runs out of steps may have up to 50 meV left. The size correction (after Kumagai and Oba) uses a static permittivity of 17.3. Of the structures in PBEsol, 84 began from random places, at charges of +6, +5, +4, +3, +2, +1 and 0. Where PBEsol left other forms near the best there, the lowest few were relaxed in r²SCAN too. Last, twelve in PBEsol began from the best structure of a nearby charge. That stage, with its finds carried to nearby charges, lowered the first supercell's own state by 0.23 eV at +6, 0.50 eV at +3 and 0.88 eV at 0. Since the first supercell's size can decide between close structures, three more of them, at charges of +5 and +2, were relaxed in r²SCAN in a larger one too. No clearly lower state came of that.", "Only its likeliest places and some random ones were calculated, so a lower one may have been missed.", "A guest that takes a host atom's site, and leaves that atom between the others, can count as this defect too, but the search often misses such forms. The values aren't compared with those of the two as separate defects, which may cost less.", "Only the nearest neighbours are listed, so longer bonds may be left out.", "Every value leaves out spin–orbit coupling, which in r²SCAN hardly changes the host's gap.", "The host was relaxed with its symmetry kept. On a coarser k-mesh that both codes took, VASP's gap with the supercell's PAW files differs from our DFT code's in HSE06 by +0.018 eV (+0.4%), and in DD-RSH-CAM by −0.001 eV (+0.0%).", "DD-RSH-CAM's share of exact exchange comes from the electronic permittivity in r²SCAN, and wasn't made self-consistent. Fitted to the screening in the random-phase approximation on r²SCAN's bands, its inverse range is 1.35 Å⁻¹.", "The search can still miss a lower structure. In 91 settled defects of a random sample, twelve further random starting structures at each charge that they held lowered the least energy at some Fermi level by over 0.1 eV in 11, in r²SCAN's first supercell. The median of those falls was 0.4 eV (17% of the gap), and the largest 1.9 eV. Counting unstable charges too, 27 of 424 states fell by over 0.1 eV. This record's values include no such further random structures.", "At a charge of +6, the stage with random starts replaced the search's earlier state, for a gain of under 0.5 eV. That earlier state didn't go on to any larger supercell or hybrid, where it could be the lower. ", "To scale any error here, 0.1 eV is 2% of this crystal's gap in HSE06. The tests and other runs of ours that the methods' notes cite mostly used earlier builds of the programs."], "on r²SCAN": ["Aligned by the mean electrostatic potential, HSE06's valence-band top lies 0.67 eV below r²SCAN's, and its conduction-band bottom 0.35 eV above r²SCAN's, whose gap is 3.90 eV with the supercell's settings. Unless it is said below, a deep level stays put while those edges move, so its depth changes by that edge's shift.", "With r²SCAN, VASP also relaxed the states that are stable or nearly so in a larger supercell, of 160 atoms whose images lie 16.1 Å apart, and corrected them likewise. That changed their energies by +0.19 eV at +6, +0.09 eV at +5, +0.02 eV at +4, +0.06 eV at +3, +0.02 eV at +2, 0.00 eV at +1 and 0.00 eV at 0. The results include those changes, while the structures and the relaxation that follows a capture are the first cell's. Any other charge takes the change of the nearest one that was repeated. Counting from the valence-band top, the first cell alone gave (+5/+4) at 0.66 eV; (+4/+3) at 1.52 eV; (+3/+2) at 3.09 eV; (+2/+1) at 3.37 eV; (+1/0) at 4.18 eV.", "At a charge of +4, with two unpaired electrons and 90% of the atoms' spin on one Cr, it has 4 O at 1.78 Å, and 2 O atoms have moved 0.8 Å towards it. At a charge of +3, with three unpaired electrons and 97% of the atoms' spin on one Cr, it has 6 O at 2.05 Å. At a charge of +5, with one unpaired electron and 86% of the atoms' spin on one Cr, it has 4 O at 1.72 Å, and 2 O atoms have moved 0.9 Å towards it. At a charge of +2, with four unpaired electrons and 91% of the atoms' spin on one Cr, it has 5 O at 1.98 to 2.23 Å. At a charge of +1, with five unpaired electrons and 90% of the atoms' spin on one Cr, it has 4 O at 2.00 to 2.33 Å.", "At a charge of +6 it or the atoms near it can rearrange, but the best such structure that was found misses being stable by 0.29 eV where it comes nearest: it has 5 O at 1.67 to 2.01 Å, and 2 O atoms have moved 0.9 Å towards it.", "At a charge of +2 the defect can capture a hole from the valence-band top, which frees 3.05 eV. The atoms then rearrange, by 30.0 amu^½ Å in mass-weighted distance, and give 1.79 eV to phonons, so the emission peaks at 1.26 eV. Of that relaxation, 0.39 eV is the correction for the cell's size, mostly for the ions' polarisation beyond it. The motion and its forces are only those within the cell. An atom moves by 1.5 Å or more, even to the nearest copy of the final structure. Any error in HSE06's gap passes into these energies. So this capture's relaxation probably includes a step from one well to another, which one pair of parabolas doesn't describe, and no phonon energy, Huang–Rhys factor, barrier or width is given. This isn't the light of a transition within Cr's own d or f shells, which wasn't calculated. The hole is taken from its band's edge, though by this method it first traps itself in this crystal, by 0.36 eV, which would lower the zero-phonon line by as much. In our tests of an earlier version of this method in GaN, emission peaks were 0.15 to 0.9 eV too low, or 4 to 26% of its gap.", "At a charge of +4 at least one starting structure didn't settle, or moved atoms too far out for this cell, and is left out. Where Cr has a partly filled d or f shell, its levels are less sure, since r²SCAN misplaces such a shell. Much of the conduction-band bottom lies on La, whose 4f levels r²SCAN misplaces, so the defect's levels are less sure than usual. No run was made at a negative charge, since the search stops where PBEsol shows no level of the defect's own for more electrons, so such a state isn't ruled out. At a charge of +5 the correction for the cell's size is 3.1 eV. It takes the charge as a point, and hasn't been tested here at so high a charge, so what rests on that state is less sure than usual.", "With the Fermi level less than 2.35 eV above the valence-band top its energy is below zero, so it would form until it had pushed the Fermi level back.", "The size correction reaches 4.3 eV in the first supercell, so the energy at a charge of +6, +5 and +4 is less sure. The level (+5/+4) lies inside r²SCAN's own valence band, and would leave the gap if it moved with that edge to HSE06's. Its structure at a charge of 0 isn't described here, and may differ by bonds that are broken or made. HSE06 often makes so wide a gap too narrow, by a few tenths of an eV or, in the widest, by over 2 eV, so levels may lie further from one edge or both than is given, and one just inside the true gap may be missed. The edges' error also passes into the formation energies of charged states, and of those with a shallow or localised carrier.", "The chemical potentials rest on energies at 0 K in r²SCAN, by our DFT code, of the elements, the host and any competing phases, each relaxed within its symmetry and searched for lower magnetic states in small cells. Those phases were picked from lists of known and predicted crystals by earlier calculations and learned potentials' estimates, so one may have been missed. Unmeasured cells that seem to be only the host with a little of the guest weren't counted."], "on HSE06": ["Our DFT code then relaxed the perfect cell and seven of the defect's structures in HSE06, on the same lattice. The perfect cell's atoms moved by up to 0.01 Å, which gained 0.01 eV, and the defect's structures were given the same moves beforehand. The valence-band top and the gap of 4.94 eV are HSE06's by our DFT code for the crystal's own cell, whose atoms were relaxed likewise, but on a k-mesh and with its symmetry kept. That widened the gap by 0.02 eV.", "At each structure's end our DFT code searched for a lower electronic state, with the net spin free. The atoms were held in that search, so it can miss a state that is lower only once they have moved. For the states that count it found none more than 0.03 eV lower.", "With r²SCAN, VASP also relaxed the states that are stable or nearly so in a larger supercell, of 160 atoms whose images lie 16.1 Å apart, and corrected them likewise. That changed their energies by +0.19 eV at +6, +0.09 eV at +5, +0.02 eV at +4, +0.06 eV at +3, +0.02 eV at +2, 0.00 eV at +1 and 0.00 eV at 0. HSE06 wasn't run in that cell, and its energies at those charges are given the same changes. Any other charge takes the change of the nearest one that was repeated.", "As the Fermi level rises through the gap, the defect's charge goes from +5 to +4, then +3, then +2, then +1, then 0. (+5/+4) lies 0.22 eV above the valence-band top and 4.73 eV below the conduction-band bottom. (+4/+3) lies 1.33 eV above the valence-band top and 3.62 eV below the conduction-band bottom. (+3/+2) lies 2.99 eV above the valence-band top and 1.95 eV below the conduction-band bottom. (+2/+1) lies 3.48 eV above the valence-band top and 1.47 eV below the conduction-band bottom. (+1/0) lies 4.37 eV above the valence-band top and 0.57 eV below the conduction-band bottom. No negative state was found to be stable in the gap.", "Counting from the valence-band top, the study from r²SCAN's energies, in HSE06's gap of 4.92 eV on r²SCAN's structure, has (+5/+4) at 0.59 eV; (+4/+3) at 1.56 eV; (+3/+2) at 3.05 eV; (+2/+1) at 3.35 eV; (+1/0) at 4.18 eV.", "At a charge of +4, with two unpaired electrons and 84% of the atoms' spin on one Cr, it has 4 O at 1.77 Å, and 2 O atoms have moved 0.8 Å towards it. At a charge of +5, with one unpaired electron and 86% of the atoms' spin on one Cr, it has 4 O at 1.69 Å, and 2 O atoms have moved 1.0 Å towards it. At a charge of +3, with three unpaired electrons and 90% of the atoms' spin on one Cr, it has 6 O at 2.05 Å. At a charge of +2, with four unpaired electrons and 85% of the atoms' spin on one Cr, it has 5 O at 1.98 to 2.24 Å. At a charge of +1, with five unpaired electrons and 81% of the atoms' spin on one Cr, it has 4 O at 2.03 to 2.36 Å.", "The defect's own relaxation in HSE06 gained 0.12 eV at +6, 0.07 eV at +5, 0.05 eV at +4, 0.04 eV at +3, 0.03 eV at +2, 0.03 eV at +1 and 0.03 eV at 0.", "At a charge of +2 the defect can capture a hole from the valence-band top, which frees 2.99 eV. The atoms then rearrange, by 30.0 amu^½ Å in mass-weighted distance, and give 2.05 eV to phonons, so the emission peaks at 0.95 eV. Of that relaxation, 0.45 eV is the correction for the cell's size, mostly for the ions' polarisation beyond it. The motion and its forces are only those within the cell. An atom moves by 1.5 Å or more, even to the nearest copy of the final structure. Any error in HSE06's gap passes into these energies. So this capture's relaxation probably includes a step from one well to another, which one pair of parabolas doesn't describe, and no phonon energy, Huang–Rhys factor, barrier or width is given. This isn't the light of a transition within Cr's own d or f shells, which wasn't calculated. This hybrid's light, as it's calculated here, wasn't checked against measurement.", "At a charge of +4 at least one starting structure didn't settle, or moved atoms too far out for this cell, and is left out. Where Cr has a partly filled d or f shell, its levels are less sure, since its starting structures and spins come from semilocal functionals, and a hybrid too can misplace such a shell. Much of the conduction-band bottom lies on La, whose 4f levels r²SCAN misplaces, so the defect's levels are less sure than usual. No run was made at a negative charge, since the search stops where PBEsol shows no level of the defect's own for more electrons, so such a state isn't ruled out. That near the valence-band top, and at so high a charge, (+5/+4) may not lie in the gap at all, given the error of the correction for the cell's size. At a charge of +5 the correction for the cell's size is 2.5 eV. It takes the charge as a point, and hasn't been tested here at so high a charge, so what rests on that state is less sure than usual.", "HSE06 often makes so wide a gap too narrow, by a few tenths of an eV or, in the widest, by over 2 eV, so levels may lie further from one edge or both than is given, and one just inside the true gap may be missed."], "on DD-RSH-CAM": ["Our DFT code then relaxed the perfect cell and seven of the defect's structures in DD-RSH-CAM, on the same lattice. The perfect cell's atoms moved by up to 0.01 Å, which gained 0.02 eV, and the defect's structures were given the same moves beforehand. The valence-band top and the gap of 6.22 eV are DD-RSH-CAM's by our DFT code for the crystal's own cell, whose atoms were relaxed likewise, but on a k-mesh and with its symmetry kept. That widened the gap by 0.03 eV. DD-RSH-CAM's share of exact exchange falls from 100% at short range to 25% at long range, which is the inverse of the crystal's electronic permittivity, and is half way between at 0.4 Å.", "At each structure's end our DFT code searched for a lower electronic state, with the net spin free. The atoms were held in that search, so it can miss a state that is lower only once they have moved. For the states that count it found none more than 0.03 eV lower.", "With r²SCAN, VASP also relaxed the states that are stable or nearly so in a larger supercell, of 160 atoms whose images lie 16.1 Å apart, and corrected them likewise. That changed their energies by +0.19 eV at +6, +0.09 eV at +5, +0.02 eV at +4, +0.06 eV at +3, +0.02 eV at +2, 0.00 eV at +1 and 0.00 eV at 0. DD-RSH-CAM wasn't run in that cell, and its energies at those charges are given the same changes. Any other charge takes the change of the nearest one that was repeated.", "As the Fermi level rises through the gap, the defect's charge goes from +5 to +4, then +3, then +2, then +1, then 0. (+5/+4) lies 0.25 eV above the valence-band top and 5.97 eV below the conduction-band bottom. (+4/+3) lies 1.52 eV above the valence-band top and 4.69 eV below the conduction-band bottom. (+3/+2) lies 3.93 eV above the valence-band top and 2.29 eV below the conduction-band bottom. (+2/+1) lies 4.75 eV above the valence-band top and 1.46 eV below the conduction-band bottom. (+1/0) lies 5.39 eV above the valence-band top and 0.83 eV below the conduction-band bottom. No negative state was found to be stable in the gap.", "Counting from the valence-band top, the study from r²SCAN's energies, in HSE06's gap of 4.9 eV, has (+5/+4) at 0.59 eV; (+4/+3) at 1.56 eV; (+3/+2) at 3.05 eV; (+2/+1) at 3.35 eV; (+1/0) at 4.18 eV. That puts (+5/+4) 4.33 eV, (+4/+3) 3.36 eV, (+3/+2) 1.87 eV, (+2/+1) 1.58 eV and (+1/0) 0.74 eV below HSE06's conduction-band bottom.", "At a charge of +4, with two unpaired electrons and 88% of the atoms' spin on one Cr, it has 4 O at 1.75 Å, and 2 O atoms have moved 0.9 Å towards it. At a charge of +5, with one unpaired electron and 90% of the atoms' spin on one Cr, it has 4 O at 1.67 Å, and 2 O atoms have moved 1.0 Å towards it. At a charge of +3, with three unpaired electrons and 93% of the atoms' spin on one Cr, it has 6 O at 2.04 Å. At a charge of +2, with four unpaired electrons and 88% of the atoms' spin on one Cr, it has 5 O at 1.99 to 2.25 Å. At a charge of +1, with five unpaired electrons and 84% of the atoms' spin on one Cr, it has 4 O at 2.05 to 2.37 Å.", "The defect's own relaxation in DD-RSH-CAM gained 0.40 eV at +6, 0.24 eV at +5, 0.16 eV at +4, 0.08 eV at +3, 0.05 eV at +2, 0.06 eV at +1 and 0.09 eV at 0.", "At a charge of +2 the defect can capture a hole from the valence-band top, which frees 3.93 eV. The atoms then rearrange, by 30.1 amu^½ Å in mass-weighted distance, and give 2.41 eV to phonons, so the emission peaks at 1.52 eV. Of that relaxation, 0.48 eV is the correction for the cell's size, mostly for the ions' polarisation beyond it. The motion and its forces are only those within the cell. An atom moves by 1.5 Å or more, even to the nearest copy of the final structure. Any error in DD-RSH-CAM's gap passes into these energies. So this capture's relaxation probably includes a step from one well to another, which one pair of parabolas doesn't describe, and no phonon energy, Huang–Rhys factor, barrier or width is given. This isn't the light of a transition within Cr's own d or f shells, which wasn't calculated. This hybrid's light, as it's calculated here, wasn't checked against measurement.", "At a charge of +4 at least one starting structure didn't settle, or moved atoms too far out for this cell, and is left out. Where Cr has a partly filled d or f shell, its levels are less sure, since its starting structures and spins come from semilocal functionals, and a hybrid too can misplace such a shell. Much of the conduction-band bottom lies on La, whose 4f levels r²SCAN misplaces, so the defect's levels are less sure than usual. No run was made at a negative charge, since the search stops where PBEsol shows no level of the defect's own for more electrons, so such a state isn't ruled out. That near the valence-band top, and at so high a charge, (+5/+4) may not lie in the gap at all, given the error of the correction for the cell's size. At a charge of +5 the correction for the cell's size is 2.5 eV. It takes the charge as a point, and hasn't been tested here at so high a charge, so what rests on that state is less sure than usual.", "In our tests on oxides of Zn, Cd or main-group metals, DD-RSH-CAM's gap was usually wider than the measured one, in nine of them by 0.7 eV on average. So this gap may be too wide, and levels may lie nearer one edge or both than is given."]}, "run_times": ["HSE06 single point, with a search for lower states, in our DFT code, 2 runs (80 to 81 atoms): 20 to 29 s each on one H100.", "HSE06 relaxation, with a search for lower states, in our DFT code, 9 runs (80 to 81 atoms): 20 to 43 s each on one H100.", "HSE06 band edges of the host in our DFT code (40 atoms): 65 s on 16 vCPUs (Intel Xeon).", "HSE06 relaxation of the host's own cell in our DFT code (40 atoms): 213 s on 8 vCPUs (Intel Xeon).", "HSE06 band edges of the host in our DFT code (40 atoms): 107 s on 8 vCPUs (AMD EPYC).", "DD-RSH-CAM single point, with a search for lower states, in our DFT code (80 atoms): 868 s on 8 vCPUs (AMD EPYC).", "DD-RSH-CAM relaxation, with a search for lower states, in our DFT code (80 atoms): 792 s on 8 vCPUs (AMD EPYC).", "DD-RSH-CAM band edges of the host in our DFT code (40 atoms): 56 s on 16 vCPUs (AMD EPYC).", "DD-RSH-CAM relaxation of the host's own cell in our DFT code (40 atoms): 200 s on 8 vCPUs (AMD EPYC).", "DD-RSH-CAM band edges of the host in our DFT code (40 atoms): 292 s on 8 vCPUs (Intel Xeon).", "DD-RSH-CAM relaxation, with a search for lower states, in our DFT code, 8 runs (81 atoms): 54 to 112 s each on one H100.", "DD-RSH-CAM single point, with a search for lower states, in our DFT code (81 atoms): 52 s on one H100.", "HSE06 single point of a reference in our DFT code (2 atoms): 29 s on 8 vCPUs (AMD EPYC).", "r²SCAN single point, with a search for lower states, in our DFT code, 7 runs (80 to 81 atoms): 114 to 282 s each on 8 vCPUs (AMD EPYC).", "r²SCAN single point of a reference in our DFT code (2 atoms): 8 s on 8 vCPUs (AMD EPYC)."]}